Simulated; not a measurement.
{"formula": "Tl2C2O4", "space_group": "P2_1/c", "property": "spin–orbit splittings at the band edges", "method": {"name": "r²SCAN with spin–orbit coupling", "program": "dft", "known_error": "In our tests on 11 semiconductors with no atom heavier than tellurium, r²SCAN's split-off energies were typically 5% under the measured ones (in Carrier and Wei, arXiv:cond-mat/0403409), while its gaps are usually too narrow, and its spin splittings have had only one test against measurement (Sakano et al., arXiv:1205.3005)."}, "notes": ["The bands, and so the gap, were made self-consistent with spin–orbit coupling, with no atom moved.", "The crystal has an inversion, which with time reversal keeps every level twofold, so no band's spins are split.", "Coordinates of k are in the reciprocal axes of the conventional cell.", "The remaining notes are on the crystal's structure and ground state.", "The gap in r²SCAN is typically 20 to 30% too narrow, by our tests."], "structure": {"cell": {"a": 6.712, "b": 5.791, "c": 6.705, "beta": 98.4}, "sites": [["Tl", "4e", 0.1882, 0.0584, 0.3194], ["C", "4e", 0.4305, 0.597, 0.4472], ["O", "4e", 0.2447, 0.5805, 0.4516], ["O", "4e", 0.4857, 0.2411, 0.6348]], "relaxed_in": "r²SCAN", "starting_structure": "a measured one from the Crystallography Open Database"}, "values": {"r²SCAN_gap_without_the_coupling_eV": 3.16, "r²SCAN_gap_with_the_coupling_eV": 3.11, "valence_top_at": "zone-boundary point k = (0.5, 0, 0)", "conduction_bottom_at": "near k = (0.08, 0, 0)", "valence_spin_splitting_meV": 0, "valence_spin_splitting_coefficient_α_eV_Å": 0, "conduction_spin_splitting_meV": 0, "conduction_spin_splitting_coefficient_α_eV_Å": 0}, "ground_state": {"method": "r²SCAN", "program": "dft", "energy_above_hull_meV_per_atom": 43, "magnetic_order": "none"}, "notes_on_the_results": {"notes": ["Without the coupling, neither edge is a threefold level that lies clear of the other bands, so no split-off energy is given."]}, "run_times": {"this_property": ["r²SCAN+SOC single point with band energies (16 atoms, 36 k-points, with a search for the band edges over many further k-points): 13 s on 16 vCPUs (AMD EPYC)."]}}